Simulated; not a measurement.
{"formula": "Ge0.867Cr0.133Te", "space_group": "R3m", "property": "random alloy", "of": {"alloy": "Ge1-xCrxTe", "x": 0.133}, "method": {"name": "r²SCAN+rVV10 on a special quasirandom cell of 60 atoms, at 0 K and without the entropy of mixing", "program": "Our DFT code, and icet 4.0 for the arrangement", "known_error": "We have no test on such alloys, and in our tests on eight alloys of two metals, the mixing energy missed the measured or fitted one by 17 meV per atom on average, and by 48 in Cu–Au."}, "notes": ["The cell's spins were started in the ferromagnetic order that was found for CrTe. No other start was tried, so a lower state may exist, and a real alloy's spins may be disordered. The mixing energy is taken from each end member's own lowest state, which for GeTe has no moments.", "In our tests on metals, r²SCAN made strong magnets' moments 14% too large on average, and gave moments to many that have no magnetic order, which can also shift a mixing energy.", "Without a U, r²SCAN's gap in a compound with moments on an open d shell can be several times too narrow, or missing.", "The cell holds only 4 Cr atoms, so it is a rough stand-in for a random alloy.", "The distances are means over each shared site's 6 nearest atoms."], "structure": {"cell": {"a": 4.157, "c": 10.518}, "sites": [[{"Ge": 0.867, "Cr": 0.133}, "3a", 0, 0, 0], ["Te", "3a", 0, 0, 0.4776]], "relaxed_in": "r²SCAN+rVV10", "starting_structure": "one between the relaxed GeTe and CrTe, both begun in the structure of GeTe, which is a calculated one from the Materials Project"}, "values": {"mixing_energy_meV_per_atom": 24.9, "interaction_parameter_eV_per_shared_site": 0.431, "formation_energy_eV_per_atom": -0.061, "net_spin_moment_μB_per_atom": 0.27, "mean_sizes_of_spin_moments_in_atomic_spheres_μB": {"Cr": 3.77}, "density_g_per_cm3": 6.25, "volume_Å3_per_atom": 26.23, "volume_above_vegards_law_percent": -1.4, "mean_nearest_neighbour_distances_Å": {"Ge–Te": 2.99, "Cr–Te": 2.9}}, "ground_state": {"method": "r²SCAN+rVV10", "program": "our DFT code", "energy_above_hull_meV_per_atom": 81}, "repeats": [{"of": "a random alloy's supercell", "report": ["VASP and our DFT code each calculated the alloy's cell and its end members' again in r²SCAN+rVV10, with the atoms held. The cell had fewer k-points than for its values, whose error the two codes share.", "VASP's mixing energy is 0.3 meV per atom lower, and its forces on the cell differ by up to 0.02 eV/Å.", "The cell's net moment is 16.0 μB in VASP, and 16.0 in our DFT code."], "run_times": {"this_calculation": ["Our DFT code, r²SCAN+rVV10 single point (60 atoms, 36 k-points, spin-polarised): 4.8 min on 16 vCPUs (AMD EPYC).", "Our DFT code, r²SCAN+rVV10 single point (2 atoms, 17×17×17 k-mesh, spin-polarised): 11 s on 4 vCPUs (AMD EPYC).", "Our DFT code, r²SCAN+rVV10 single point (2 atoms, 9×9×9 k-mesh): 7 s on 4 vCPUs (AMD EPYC)."]}}], "notes_on_the_results": {"notes": ["The cell has no gap in r²SCAN+rVV10, so HSE06 wasn't run.", "Among measured and predicted phases the hull is of GeTe (R-3m), CrGeTe3 (R-3) and Ge, and lies 56 meV per atom below the end members in this structure, from which the mixing energy is taken.", "The mixing energy takes the end members on the cell's own k-points, and would be 26.0 meV per atom with them on their usual meshes. In our tests on small cells of metals, the k-points left errors of up to 4 meV per atom in the mixing energy.", "The structure is the supercell's average, in GeTe's symmetry, and the atoms lie up to 0.20 Å from its sites. A learned potential took the relaxation's first steps, and DFT finished it.", "The formation energy is relative to antiferromagnetic bcc Cr, diamond Ge and trigonal Te."]}, "run_times": {"this_property": ["Our DFT code, r²SCAN+rVV10 single point, 3 runs (2 atoms): from 4 s (196 k-points, spin-polarised) to 39 s (1,920 k-points) on 4 vCPUs, summing to 48 s.", "Our DFT code, r²SCAN+rVV10 relaxation, 2 runs (2 atoms): 7 s (7×7×7 k-mesh, 8 steps) and 7 s (9×9×9 k-mesh, 6 steps) on 4 vCPUs (Intel Xeon 6975P-C).", "Our DFT code, r²SCAN+rVV10 single point with band energies, 3 runs (2 atoms, 432 k-points): from 7 s (bands at 11 k-points) to 11 s (bands at 249 k-points) on 4 vCPUs, summing to 26 s.", "Our DFT code, r²SCAN+rVV10+SOC single point with band energies (2 atoms, 6×6×6 k-mesh, bands at 10 k-points): 8 s on 4 vCPUs (Intel Xeon Platinum 8259CL).", "The learned potential PET-OMat, first guess at the structure, which DFT may not use (2 atoms): 7 s on 4 vCPUs (AMD EPYC).", "Our DFT code, r²SCAN+rVV10 single point, 9 runs (spin-polarised): from 6 s (2 atoms, 6×6×6 k-mesh) to 49 s (2 atoms, 1,920 k-points) on 4 vCPUs, summing to 2.1 min.", "Our DFT code, r²SCAN+rVV10 single point, 5 runs (spin-polarised): from 6 s (8 atoms, 432 k-points, light settings) to 6.4 min (60 atoms, 64 k-points) on 16 vCPUs (AMD EPYC), summing to 6.9 min.", "Our DFT code, r²SCAN+rVV10 relaxation, 9 runs (spin-polarised): from 6 s (2 atoms, 17×17×17 k-mesh, 2 steps) to 9.2 min (60 atoms, 36 k-points, 5 steps) on 16 vCPUs (AMD EPYC), summing to 12 min.", "Our DFT code, r²SCAN+rVV10 relaxation, 2 runs (2 atoms, spin-polarised): 12 s (9×9×9 k-mesh, 2 steps) and 14 s (8×8×8 k-mesh, 6 steps) on 4 vCPUs (AMD EPYC).", "Our DFT code, r²SCAN+rVV10 single point with band energies, 2 runs (2 atoms, 17×17×17 k-mesh, spin-polarised): 13 s (bands at 145 k-points) and 16 s (bands at 5 k-points) on 4 vCPUs.", "The learned potential PET-OMat, relaxations of the shaken end members, with the choice of their supercell (60 atoms): 25 s on 4 vCPUs (AMD EPYC).", "icet and the learned potential PET-OMat, search for a special quasirandom structure, and its relaxation to start DFT from (60 atoms): 40 s on 4 vCPUs (AMD EPYC).", "Together these used 5.3 vCPU-hours.", "Of these, the runs added for a random alloy's supercell (methods run: r²SCAN+rVV10, a learned potential) used 5.3 vCPU-hours.", "A calculation may also rest on runs that weren't added for it.", "Its runs, timed or not, include those on its pure end members."]}}